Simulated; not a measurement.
{"formula": "Bi2Pt2O7", "space_group": "Fd-3m", "property": "point defect", "of": {"defect": "Cl on O's site", "site": ["O", "48f", 0.4183, 0.125, 0.125]}, "method": {"name": "HSE06 supercell at one k-point, with the atoms held where r²SCAN left them after a search in PBEsol, and corrected for its size", "program": "VASP 6.6.1, with our DFT code for the band gap and the permittivities, and pydefect 0.10.1 for the correction"}, "notes": ["Only the nearest neighbours are listed, so longer bonds may be left out.", "The remaining notes are on the crystal's structure and ground state.", "The ground state's two gaps alone don't show whether spin–orbit coupling has inverted the bands.", "With spin–orbit coupling a gap in r²SCAN is usually too narrow, unless the bands are inverted, so it needn't be nearer the real one than the gap without."], "caution": "Some of these results are doubtful; see the notes after them.", "values": {"host_band_gap_eV": 2.09, "stable_charges": [1, 0], "further_charges_may_be_stable": true, "transition_levels": [{"charges": "+1/0", "above_valence_band_eV": 1.57, "below_conduction_band_eV": 0.52}]}, "structure": {"origin_choice": 2, "cell": {"a": 10.423}, "sites": [["Bi", "16c", 0, 0, 0], ["Pt", "16d", 0.5, 0.5, 0.5], ["O", "8a", 0.125, 0.125, 0.125], ["O", "48f", 0.4183, 0.125, 0.125]], "relaxed_in": "r²SCAN", "starting_structure": "a calculated one from the Materials Project"}, "ground_state": {"method": "r²SCAN", "program": "our DFT code", "energy_above_hull_meV_per_atom": 11, "magnetic_order": "none"}, "notes_on_the_results": {"notes": ["Charges from +1 to −1 were calculated, in a supercell of 88 atoms whose images lie 10.4 Å apart. There, at one mean-value k-point, away from Γ, VASP relaxed ten defect structures with PBEsol, and then, with r²SCAN, the best at each charge that the defect held. A relaxation stops, often at its first step in the second functional, once it is predicted to gain under 4 meV more in the first or 8 meV in the second, and that gain is counted. One that runs out of steps may have up to 50 meV left. The size correction (after Kumagai and Oba) uses a static permittivity of 34. Of two sites it is on the one that is lowest at a charge of +1, by 2.33 eV in PBEsol. Its other charges were started only there, and on another site its levels may differ.", "VASP then ran HSE06 on four of the defect's structures and on the perfect cell, with the atoms held. Those are the states that were stable in r²SCAN or might become so, and the hybrid hasn't tested any other charge. The valence-band top is the perfect cell's highest level, moved by r²SCAN's step from its k-point to the true top, and the gap of 2.1 eV is HSE06's by our DFT code. These values leave out spin–orbit coupling, which narrows the ground state's gap by 0.25 eV.", "A charge of −1 isn't counted, since its last carriers may belong to the host, and stay near the defect only in so small a cell. But it may be a real state of the defect.", "As the Fermi level rises through the gap, the defect's charge seems to go from +1 to 0, then −1. (+1/0) lies 1.57 eV above the valence-band top and 0.52 eV below the conduction-band bottom. (0/−1) isn't settled, and came out 1.95 eV above the valence-band top and 0.14 eV below the conduction-band bottom.", "Counting from the valence-band top, the study from r²SCAN's energies, in the same gap, has (+1/0) at 1.49 eV.", "At a charge of +1, it has 2 Pt at 2.22 Å, where O had 2 Pt at 2.03 Å and 2 Bi at 2.54 Å (of which 2 Bi are now 2.88 Å away). At a charge of 0, with one unpaired electron and 62% of the atoms' spin on two Pt, it has 2 Pt at 2.22 Å, where O had 2 Pt at 2.03 Å and 2 Bi at 2.54 Å (of which 2 Bi are now 2.88 Å away). At a charge of −1, it has 2 Pt at 2.21 Å, where O had 2 Pt at 2.03 Å and 2 Bi at 2.54 Å (of which 2 Bi are now 2.92 Å away).", "At a charge of −1 the extra electrons spread widely from each of the search's usual starting structures that settled in PBEsol, whose conduction band lies too low. So three distorted starting structures were relaxed again at a k-point where that band lies 0.08 eV higher. None gave a settled structure with those electrons localised in the gap. A DX centre isn't ruled out.", "The remaining notes are on the crystal's structure and ground state.", "In our tests on compounds of Rh, Ir, Pd, Pt or Au with oxygen or a halogen, so narrow a gap in r²SCAN was typically 45 to 65% narrower than HSE06's, which may itself be too wide."], "on_the_method": {"known_error": "Twenty donors' levels were 0.13 eV from measured ones on average, but the eight deeper than 0.1 eV were 0.3 off and the worst 1.2."}}, "run_times": {"this_property": ["Our DFT code, HSE06 single point (22 atoms, 4×4×4 k-mesh): 23 s on 16 vCPUs (AMD EPYC).", "Our DFT code, r²SCAN single point with band energies (22 atoms, 4×4×4 k-mesh, bands at 4 k-points): 14 s on 4 vCPUs (Intel Xeon).", "Our DFT code, r²SCAN DFPT Γ-point phonons, permittivity and Born charges with their ground state (22 atoms, 5×5×5 k-mesh, further k-points of its own for the field's response): 86 s on 16 vCPUs (AMD EPYC).", "Our DFT code, r²SCAN DFPT Γ-point phonons with their ground state (22 atoms, 7×7×7 k-mesh): 2.9 min on 16 vCPUs (AMD EPYC).", "pydefect, finite-size charge corrections, 15 runs: 2 to 5 s each on 4 vCPUs (AMD EPYC), summing to 36 s.", "Its runs, timed or not, include those on the perfect crystal, and the semilocal search for the defect's structures."]}}